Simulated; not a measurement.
{"formula": "NiRh5Zn4", "space_group": "P4/mmm", "property": "electric field gradients and quadrupole couplings", "method": {"name": "r²SCAN", "program": "our DFT code", "known_error": "In our tests on 74 crystals, none a known magnet or with a U, 83 quadrupole couplings lay typically 10% from the measured ones, but small ones can be far off, and in four salts with nearly degenerate d orbitals Fe's Mössbauer splittings were mostly 1.6 to 3 times too large."}, "notes": ["The gradients are for atoms at rest. Vzz is the tensor's principal value of largest size. A coupling is the size of eQVzz/h, for the isotope's tabulated quadrupole moment Q (Stone, IAEA, INDC(NDS)-0833, 2021). A site's number counts its element's sites in the structure's order.", "The gradient at Ni is less sure than the known error says. In our repeats of gradients over 0.3 × 10²¹ V/m² that passed our other checks, our DFT code's and VASP's sizes differed by over a quarter at 17 of 48 sites of Ni and 12 of 44 of Ir, against 4% of all others.", "The gradients are those of the magnetic state, whose order, uneven filling of the orbitals or slight distortion can give a site a gradient or an asymmetry that the structure's symmetry forbids. Where it makes a site's atoms differ, the largest is given. An NQR line leaves out the hyperfine field of that order, which would split it.", "The remaining notes are on the crystal's structure and ground state.", "r²SCAN can give a metal moments that are too large, or that the real one lacks, and can choose the wrong order."], "caution": "Some of these results are doubtful; see the notes after them.", "values": {"sites": {"Ni": {"Vzz_1e21_V_per_m2": -0.42, "asymmetry": 0.0, "isotope": "61Ni", "quadrupole_coupling_size_MHz": 1.63, "highest_NQR_line_MHz": 0.815}, "Rh1": {"Vzz_1e21_V_per_m2": 0.72, "asymmetry": 0.0}, "Rh2": {"Vzz_1e21_V_per_m2": -0.48, "asymmetry": 0.0}, "Rh3": {"Vzz_1e21_V_per_m2": 0.9, "asymmetry": 0.0}, "Zn1": {"Vzz_1e21_V_per_m2": -0.02}, "Zn2": {"Vzz_1e21_V_per_m2": -0.11, "asymmetry": 0.0, "Vzz_axis": "along c", "isotope": "67Zn", "quadrupole_coupling_size_MHz": 0.328, "highest_NQR_line_MHz": 0.098}}}, "structure": {"cell": {"a": 2.976, "c": 14.863}, "sites": [["Ni", "1a", 0, 0, 0], ["Rh", "1d", 0.5, 0.5, 0.5], ["Rh", "2h", 0.5, 0.5, 0.0957], ["Rh", "2h", 0.5, 0.5, 0.2979], ["Zn", "2g", 0, 0, 0.1981], ["Zn", "2g", 0, 0, 0.3992]], "relaxed_in": "r²SCAN", "starting_structure": "a calculated one from the Alexandria database"}, "ground_state": {"method": "r²SCAN", "program": "our DFT code", "energy_above_hull_meV_per_atom": 19, "magnetic_order": "ferromagnetic", "kind_of_order_is_decided_in_this_method": false}, "notes_on_the_results": {"notes": ["At Zn1, a coarser mesh of k-points changes the gradient by 97%.", "At Ni, Rh1, Rh2 and Rh3, a coarser mesh of k-points may change the gradient by up to a quarter, or by 0.04 × 10²¹ V/m² where it is small.", "At Zn1 the asymmetry comes out as 0.00, with Vzz along c, and 67Zn's coupling and highest NQR line as 0.07 and 0.021 MHz. Only Vzz is given as a value, and it shows only that the gradient is near zero, since in a metal so small a one may be mostly the k-mesh's noise.", "The remaining notes are on the crystal's structure and ground state.", "The magnetic order is undecided, since the lowest states are too close to rank with confidence."]}, "run_times": {"this_property": ["Our DFT code, r²SCAN single point with electric field gradients, 2 runs (10 atoms, spin-polarised): 59 s (1,350 k-points) and 1.8 min (3,136 k-points) on 16 vCPUs (AMD EPYC)."]}}